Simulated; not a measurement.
{"formula": "Ra2NiWO6", "space_group": "Fm-3m", "property": "relaxed structure and formation energy", "method": {"name": "r²SCAN+U (U = 2.4 eV on Ni and 3 eV on W)", "program": "dft", "known_error": "On oxides and halides with a U in our tests, it missed measured formation enthalpies by 0.03 eV per atom and volumes by 1% on average."}, "notes": ["DFT took every step of the relaxation. No distortion of lower symmetry was looked for, except any that an order of spins or orbitals brings, so the crystal may be unstable against one.", "The values with spin–orbit coupling rest on a further run, with no atom moved and the spins started along c. All the others leave it out.", "The hull is built from a list of measured and predicted phases of these elements, in the same method. Most of those were relaxed by a learned potential and then loosely by DFT, which in a few left the potential's cell as it was.", "The energies of the metals with a U, and of O₂, F₂ and Cl₂, each have a shift that is fitted to measured formation enthalpies.", "The formation energy is relative to bcc Ra, Ni's fitted energy, W's fitted energy and O₂'s fitted energy.", "Our list of phases has no other structure of this formula, so none was compared.", "Nearly all the compounds of Ra from which the hull is built are copies of like elements' compounds, so a missing competing phase is likelier than usual.", "Radium has no stable isotope, so this crystal is radioactive.", "Its gap is called direct or indirect in the zone of the magnetic cell, which is twice as large as the crystal's primitive cell and folds its bands.", "The formation energy isn't corrected for spin–orbit coupling.", "In our tests on oxides of divalent Mn or Ni, the gap in r²SCAN with a U was mostly too narrow, by up to 1.8 eV.", "With spin–orbit coupling a gap in r²SCAN+U is usually too narrow, so it needn't be nearer the real one than the gap without.", "r²SCAN+U can choose the wrong magnetic order, or give one to a crystal that really has none."], "structure": {"cell": {"a": 8.211}, "sites": [["Ra", "8c", 0.25, 0.25, 0.25], ["Ni", "4a", 0, 0, 0], ["W", "4b", 0.5, 0.5, 0.5], ["O", "24e", 0.2639, 0, 0]], "relaxed_in": "r²SCAN+U (U = 2.4 eV on Ni and 3 eV on W)", "before_relaxation": {"source": "a guess, made by putting other elements into another crystal's structure, with its cell estimated from like compounds, by learned potentials and a fit to DFT's volumes", "space_group": "Fm-3m", "cell": {"a": 8.27}, "sites": [["Ra", "8c", 0.25, 0.25, 0.25], ["Ni", "4a", 0, 0, 0], ["W", "4b", 0.5, 0.5, 0.5], ["O", "24e", 0.2602, 0, 0]]}}, "values": {"formation_energy_eV_per_atom": -2.512, "energy_above_hull_meV_per_atom": 2, "band_gap_eV": 3.61, "gap_is_direct": false, "least_direct_gap_eV": 3.66, "density_g_per_cm3": 9.49, "volume_Å3_per_atom": 13.84, "magnetic_order": "antiferromagnetic", "kind_of_order_is_decided_in_this_method": true, "net_moment_μB_per_formula_unit": 0.0, "band_gap_with_spin_orbit_eV": 3.45, "dimensions_of_bonding": 3, "is_polar": false, "nearest_neighbours_Å": {"W–O": 1.94, "Ni–O": 2.17, "Ra–O": 2.91}, "neighbours": {"Ra": "12 O at 2.91 Å [RaO₁₂ cuboctahedron]", "Ni": "6 O at 2.17 Å [NiO₆ octahedron]", "W": "6 O at 1.94 Å [WO₆ octahedron]", "O": "1 W at 1.94 Å, 1 Ni at 2.17 Å (W–O–Ni 180°) and 4 Ra at 2.91 Å"}, "shortest_distances_of_other_pairs_Å": {"Ra–Ni": 3.56, "Ra–W": 3.56}, "lowest_mixture_of_other_formulas": [{"formula": "Ra2WO5", "space_group": "Pnma", "share_of_atoms": 0.8, "formation_energy_eV_per_atom": -2.834, "structure_is_by_analogy": true}, {"formula": "NiO", "space_group": "Fm-3m", "share_of_atoms": 0.2, "formation_energy_eV_per_atom": -1.234, "structure_is_from": "the Materials Project"}], "energy_above_that_mixture_meV_per_atom": 2}, "notes_on_the_results": {"notes": ["Through its 12 O, Ra shares faces with 6 Ra, 4 Ni and 4 W, and corners with 12 Ra. Through its 6 O, Ni shares faces with 8 Ra, and corners with 6 W. Through its 6 O, W shares faces with 8 Ra, and corners with 6 Ni.", "The relaxed crystal is itself among the listed phases, one built by analogy with a form of Ba₂NiWO₆.", "Occupations of the d shells' natural orbitals, out of 1 for each spin, with U = 2.4 eV on Ni and 3 eV on W: Ni, majority 1.00 × 5 and minority 1.00 × 3, 0.12 × 2; W, 0.39 × 2, 0.36 × 3 in both spins."]}, "run_times": {"relaxation_and_ground_state": ["r²SCAN+U single point, 7 runs: from 6 s (10 atoms, 4×4×4 k-mesh, light settings) to 49 s (10 atoms, 8×8×8 k-mesh, spin-polarised) on 4 vCPUs (Intel Xeon), summing to 3.0 min.", "r²SCAN+U single point (20 atoms, 256 k-points, spin-polarised): 51 s on 16 vCPUs (Intel Xeon).", "r²SCAN+U relaxation (10 atoms, 4×4×4 k-mesh, spin-polarised, 5 steps): 42 s on 4 vCPUs (Intel Xeon).", "r²SCAN+U single point with band energies, 2 runs (20 atoms, 256 k-points, spin-polarised): 51 s (bands at 39 k-points) and 65 s (bands at 30 k-points) on 16 vCPUs (Intel Xeon).", "r²SCAN+U single point with band energies (20 atoms, 25 k-points, bands at 9 k-points, spin-polarised): 34 s on 4 vCPUs (Intel Xeon).", "r²SCAN+U+SOC single point with band energies, 2 runs (20 atoms, 25 k-points): 2.2 min (bands at 9 k-points) and 25 min (with a search for the band edges over many further k-points) on 16 vCPUs (Intel Xeon).", "Together these used 8.2 vCPU-hours."]}}